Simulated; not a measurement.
{"formula": "Zr2SeS3", "space_group": "C2/m", "property": "Seebeck coefficient against doping and temperature", "of": {"carriers": "electrons"}, "method": {"name": "Boltzmann equation at a constant relaxation time, on r²SCAN's bands with spin–orbit coupling and without rVV10", "program": "The DFT code and BoltzTraP2 26.3.1", "known_error": "In our tests on 18 doped crystals with gaps under 1 eV in r²SCAN, it missed 76 measured coefficients by 24 μV/K in the median, and nine in ten by under 100. Our checks add no k-points between the lines that a note describes, so a value can occasionally be off by several times what they show, above all where many bands cross near an edge, as in a supercell."}, "notes": ["Each mass is that of one parabolic band with as many electrons and the same conductivity or Seebeck coefficient. Those are of the electrons alone, and count the undoped crystal's own among them.", "The values without an axis are for grains of all orientations side by side. In so low a symmetry the axes are the conductivity's principal ones, which are found anew at each doping and temperature.", "While one sign of carrier conducts, the coefficient depends on how the relaxation time changes with energy, and not on its length. The second set of values has scattering in proportion to the density of states, which in doped crystals missed measurements by more, nearly always falling short, and sometimes had the wrong sign.", "The highest power factor is sought among the dopings of 10¹⁷ to 10²¹ per cm³ that give the coefficient the carriers' own sign, and leave the Fermi level within 0.5 eV of the gap.", "Doping only moves the Fermi level in the static crystal's bands, which is crude at 10²¹ per cm³. Phonon drag and polarons are left out, and whether the crystal can be so doped or so heated isn't calculated."], "caution": "Some of these results are doubtful; see the notes after them.", "structure": {"cell": {"a": 16.075, "b": 3.707, "c": 12.832, "beta": 130.54}, "sites": [["Zr", "4i", 0.2457, 0, 0.1206], ["Zr", "4i", 0.2528, 0, 0.626], ["Se", "4i", 0.1209, 0, 0.6865], ["S", "4i", 0.1314, 0, 0.1949], ["S", "4i", 0.3677, 0, 0.0549], ["S", "4i", 0.3662, 0, 0.5518]], "relaxed_in": "r²SCAN+rVV10", "starting_structure": "a calculated one from the Alexandria database"}, "values": {"net_doping_per_cm3": [1e+18, 1e+19, 1e+20, 1e+21], "seebeck_coefficient_microvolt_per_K": {"300 K": [-536, -340, -164, -46], "600 K": [-636, -439, -247, -91], "900 K": [-406, -487, -300, -127]}, "seebeck_coefficient_with_scattering_by_density_of_states_microvolt_per_K": {"300 K": [-467, -273, -108, -21], "600 K": [-569, -373, -187, -47], "900 K": [-339, -422, -237, -73]}, "seebeck_coefficient_by_axis_microvolt_per_K": {"best conducting": {"300 K": [-526, -330, -155, -45], "600 K": [-628, -431, -240, -101], "900 K": [-477, -483, -294, -141]}, "second": {"300 K": [-551, -355, -176, -52], "600 K": [-651, -454, -261, -88], "900 K": [-381, -502, -316, -123]}, "third": {"300 K": [-534, -338, -161, -34], "600 K": [-627, -430, -237, -73], "900 K": [-316, -467, -281, -102]}}, "conductivity_over_relaxation_time_1e18_per_ohm_m_s": {"300 K": [0.053, 0.52, 5.1, 42], "600 K": [0.048, 0.48, 4.7, 40], "900 K": [0.082, 0.45, 4.3, 38]}, "conductivity_over_relaxation_time_by_axis_1e18_per_ohm_m_s": {"best conducting": {"300 K": [0.075, 0.75, 6.9, 52], "600 K": [0.064, 0.64, 6.2, 50], "900 K": [0.099, 0.57, 5.5, 48]}, "second": {"300 K": [0.05, 0.5, 5.2, 52], "600 K": [0.052, 0.52, 5.2, 50], "900 K": [0.099, 0.52, 5.1, 47]}, "third": {"300 K": [0.033, 0.33, 3.1, 22], "600 K": [0.029, 0.29, 2.8, 21], "900 K": [0.05, 0.25, 2.4, 19]}}, "undoped_seebeck_coefficient_microvolt_per_K": {"600 K": -188, "900 K": -166}, "undoped_seebeck_coefficient_with_scattering_by_density_of_states_microvolt_per_K": {"600 K": null, "900 K": -115}, "undoped_seebeck_coefficient_by_axis_microvolt_per_K": {"best conducting": {"600 K": -87, "900 K": -115}, "second": {"600 K": -364, "900 K": -294}, "third": {"600 K": -64, "900 K": -45}}, "undoped_conductivity_over_relaxation_time_1e18_per_ohm_m_s": {"600 K": 0.002, "900 K": 0.065}, "undoped_conductivity_over_relaxation_time_by_axis_1e18_per_ohm_m_s": {"best conducting": {"600 K": 0.0024, "900 K": 0.08}, "second": {"600 K": 0.0023, "900 K": 0.072}, "third": {"600 K": 0.0013, "900 K": 0.042}}, "undoped_carriers_of_each_sign_per_cm3": {"600 K": 2.5e+16, "900 K": 9.1e+17}, "fermi_level_above_the_conduction_band_bottom_eV": {"300 K": [-0.09, -0.03, 0.05, 0.22], "600 K": [-0.25, -0.13, 0.0, 0.21], "900 K": [-0.39, -0.25, -0.06, 0.18]}, "conductivity_mass_in_electron_masses": {"300 K": [0.54, 0.54, 0.55, 0.67], "600 K": [0.58, 0.58, 0.6, 0.7], "900 K": [0.64, 0.64, 0.65, 0.74]}, "seebeck_mass_in_electron_masses": {"300 K": [1.4, 1.4, 1.5, 1.5], "600 K": [1.5, 1.5, 1.5, 1.6], "900 K": [1.6, 1.6, 1.6, 1.6]}, "highest_power_factor_over_relaxation_time_1e10_W_per_m_K2_s": {"300 K": 14, "600 K": 38, "900 K": 62}, "doping_at_that_power_factor_per_cm3": {"300 K": 2e+20, "600 K": 4e+20, "900 K": 7e+20}, "seebeck_coefficient_at_that_power_factor_microvolt_per_K": {"300 K": -123, "600 K": -143, "900 K": -150}, "gap_of_these_bands_eV": 0.87}, "ground_state": {"method": "r²SCAN+rVV10", "program": "dft", "energy_above_hull_meV_per_atom": 10, "magnetic_order": "none"}, "notes_on_the_results": {"notes": ["The undoped crystal's own electrons and holes change the coefficient by 10 μV/K or more up to 10¹⁸ per cm³ at 900 K, and the second set's often at heavier doping and lower temperature too. Those values hang on the gap, and on giving electrons and holes the same relaxation time. r²SCAN usually makes a gap too narrow. HSE06 gives these bands a gap of 1.26 eV.", "The bands have a gap of 0.87 eV, against a gap of 0.94 eV without spin–orbit coupling.", "Within 0.3 eV of their bottom, the conduction bands have minima at the zone-boundary point k = (0.5, 0.5, 0) (2 valleys), at the zone-boundary point k = (1, 0, −1) (one valley, 0.04 eV higher), at a point near k = (0.01, 0.47, 0) (2 valleys, 0.25 eV higher) and at the zone-boundary point k = (0, 0, 0.5) (one valley, 0.26 eV higher). Here k is in the reciprocal axes of the conventional cell. Valleys with a barrier of under 15 meV between them count as one. Where two bands cross, the interpolation can make the crossing look like a valley.", "The sums count the calculated bands' states within 1.2 eV of the band edges, with BoltzTraP2's limit on the Fermi function's argument (fd._FD_XMAX) set to 60. For the second set, our script finds the mean squared velocity at each energy in bins of 0.005 meV, on up to eight randomly shifted k-meshes.", "BoltzTraP2 interpolated the bands from 1,191 k-points that symmetry leaves distinct, and misses further points near the edges by about 1 meV. The crystal's lattice planes lie up to 9.8 Å apart, so each k-point near a band edge was put on a line of 12 across the zone, at right angles to those planes. As a check, the sums were repeated with lines of half as many, and with a Fourier series that is smoother from one line to the next, each time with other random shifts. That changes the given tables of Seebeck coefficients and conductivities by 3% or less, with a coefficient's size taken as at least 86 μV/K and at most 500. Any that it changes by over 5%, or doesn't give, is null, as is an axis's coefficient wherever its conductivity is. So is any mass or power factor that rests on one, or itself changes by over 10%, or whose best doping isn't settled.", "The undoped values hang on the gap, and the coefficient above all on the assumption that electrons and holes have the same relaxation time. At 600 K they hold only for a perfect crystal, since a real one's defects can outnumber so few carriers. At 300 K so few carriers cross the gap that they aren't given.", "The remaining notes are on the crystal's structure and ground state.", "At its size, the gap in r²SCAN+rVV10 is typically 20 to 40% too narrow, by our tests, and can be under half the real one."]}, "run_times": {"this_property": ["r²SCAN single point, 2 runs (12 atoms): 14 s (36 k-points) and 24 s (135 k-points) on 4 vCPUs (AMD EPYC).", "r²SCAN single point with band energies, 2 runs (12 atoms, 80 k-points): 9 s (bands at 69 k-points) and 15 s (bands at 157 k-points) on 16 vCPUs (AMD EPYC).", "r²SCAN+SOC single point with band energies, 3 runs (12 atoms, 81 k-points): from 27 s (bands at 40 k-points) to 69 s (bands at 263 k-points) on 16 vCPUs (AMD EPYC), summing to 2.6 min.", "r²SCAN+SOC single point with band energies, 3 runs (12 atoms, 81 k-points): from 72 s (bands at 245 k-points) to 3.1 min (bands at 244 k-points) on 16 vCPUs (Intel Xeon), summing to 5.8 min.", "BoltzTraP2, band interpolation and Boltzmann transport, 3 runs (12 atoms, 12 bands): from 12 s to 12 s (both of those: 1,191 irreducible k-points) on 4 vCPUs (AMD EPYC), summing to 36 s.", "BoltzTraP2, band interpolation and search for valleys (12 atoms, 12 bands, 464 irreducible k-points): 4 s on 4 vCPUs (AMD EPYC).", "Together these used 2.4 vCPU-hours."]}}